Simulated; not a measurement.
{"step": "H2O* → OH* + H*", "face": "Cu(111)", "about": "Part of a network of reactions for the thermal atomic layer deposition of Cu on itself. The slab was cut from the crystal at rev-vdW-DF2's lattice (a = 3.608 Å), and is 6.2 Å thick, with its lowest 50% of atoms held. In rev-vdW-DF2's tests of this slab with Cl, CO and an adatom, a finer k-mesh than the energies' moved an energy of adsorption by up to 0.02 eV (1.4%), a wider cell (where the site was the same) by 0.03 eV (2.2%), and more held layers by 0.04 eV (3.0%), where the percentages are of those energies' mean size.", "method": "Plane-wave PAW DFT in our DFT code. rev-vdW-DF2 made the structures and vibrations, from starts that learned potentials proposed, and r²SCAN+rVV10, optB88-vdW and RPBE are single points on those structures. optB88-vdW is close kin to rev-vdW-DF2, so their agreement shows little, and RPBE has no dispersion, so it binds large fragments too weakly. A star marks what is adsorbed. Each fragment is alone in its cell on a clean face, where a film that grows is crowded and rough. Energies are electronic, with no zero-point energy unless they say so. The slab is Cu64, with its lowest 32 atoms held, in a cell of 0.90 nm² by 22.5 Å, with a dipole correction. Its k-mesh is 2×2 shifted for structures and 4×4 shifted for energies, which are extrapolated from a Gaussian smearing of 0.2 eV. Each energy had a search for lower electronic states. rev-vdW-DF2's also tested for a magnet, and the other methods have spin only where it found one. Wavenumbers are with the slab held still, so by the reduced mass the stretch of a bond to one of its atoms is too low, by up to about half where that atom is much the lighter. Reactants and products are each at their lowest found, and apart, from runs that aren't among those timed here. Free molecules and solids were relaxed in rev-vdW-DF2 too, in cells and meshes of their own, and each method has one cutoff for them and the slab. Atoms count as bonded within 1.22 times the sum of their covalent radii plus 0.1 Å, and hollows of different stacking aren't told apart.", "search": "The learned potential PET-MAD began 18 scans and 40 guesses with the bonds half made, and refined the lowest, which it also tried at 24 other places. Another learned potential climbed from 32 copies of the lowest tops. DFT tried 3 of the lowest paths, and a lower one may exist. Moves between sites and conformers are taken to be faster than the step. One calculator jumped between all these structures, which is the likely cause of any warning on its trajectory's energy.", "known_errors": ["Against 15 barriers of small molecules on Ru, Rh, Ir and NiAl, derived from measurements (three are those of functionals that match molecular beams, one of them RPBE), the mean absolute error was 0.41 eV (46% of the mean size) in rev-vdW-DF2, 0.50 (55%) in r²SCAN+rVV10, 0.35 (39%) in optB88-vdW and 0.16 (18%) in RPBE. On average rev-vdW-DF2 put the 7 from the gas 0.56 eV (77%) too low, the 5 splittings on the surface 0.29 eV (31%) too low and the 3 recombinations 0.28 eV (22%) too high. In rev-vdW-DF2, 29 differences between them of over 0.2 eV (0.87 on average) were 58% off, and 86% had the right sign. So rev-vdW-DF2 missed our pass mark (0.2 eV and 25%, with differences under 50% off and 85% right in sign). RPBE met it. Trends between faces are barely tested. No measured case had a halogen, a precursor or a large ligand, or was on Mo or a silicide.", "A random 162 steps were searched again on PET-MAD alone, about three times as hard and from another seed. In rev-vdW-DF2 its top was over 0.1 eV lower (about 14% of a typical barrier) in 24, and that much higher in 11. Only 10 of the lower ones were converged saddles that lead to the products, and those were at most 0.5 eV lower.", "As a test of the program alone, VASP made r²SCAN+rVV10 single points on the same structures for 1099 steps of smaller fragments without spin. Its barriers differed from our DFT code's by a mean 0.004 eV (0.6% of their mean size), and by at most 0.03."], "outcome": "The top is a saddle that was converged on DFT's forces, with a negative curvature along its mode. DFT relaxations from its two sides gave the structures before and after it. Those could stop at 0.05 eV/Å, so either may be a shelf and no true minimum.", "top_above_the_reactants_eV": {"rev-vdW-DF2": 1.24, "r²SCAN+rVV10": 1.18, "optB88-vdW": 1.28, "RPBE": 1.45, "range": "0.27 eV, 21% of their mean size (0.10 eV without RPBE)"}, "top_above_the_free_molecule_eV": {"rev-vdW-DF2": 0.93, "r²SCAN+rVV10": 0.73, "optB88-vdW": 0.96, "RPBE": 1.49, "range": "0.76 eV, 74% of their mean size (0.23 eV without RPBE)", "signs": "agree"}, "reaction_energy_eV": {"rev-vdW-DF2": 0.01, "r²SCAN+rVV10": -0.28, "optB88-vdW": 0.02, "RPBE": 0.31, "range": "0.59 eV, 381% of their mean size (0.30 eV without RPBE)", "signs": "differ, but only by RPBE's"}, "rates": {"about": "By transition-state theory, at kT/h over the highest in free energy of the top and the two sides, with no tunnelling, diffusion or count of equivalent paths. Where two fragments meet, a constant is per site, and is to be multiplied by both coverages. The adsorbate's atoms vibrate harmonically on a rigid slab, with imaginary modes and those under 50 cm⁻¹ raised to that, which understates the entropy of what is loosely bound.", "°C": [200, 300, 400], "forward": {"rev-vdW-DF2_zero_point_change_to_the_top_eV": -0.22, "rev-vdW-DF2_prefactor_over_the_top_at_300_°C_per_s": "1.4e+12", "log10_rate_constant_per_s": {"rev-vdW-DF2": [1.3, 3.2, 4.6], "r²SCAN+rVV10": [1.9, 3.7, 5.0], "optB88-vdW": [0.8, 2.8, 4.3], "RPBE": [-1.0, 1.3, 3.0], "range": [2.9, 2.4, 2.0], "range_without_RPBE": [1.1, 0.9, 0.7]}}, "backward": {"rev-vdW-DF2_zero_point_change_to_the_top_eV": -0.11, "rev-vdW-DF2_prefactor_over_the_top_at_300_°C_per_s": "1.1e+14", "log10_rate_constant_per_s": {"rev-vdW-DF2": [2.0, 4.2, 5.7], "r²SCAN+rVV10": [-0.4, 2.2, 4.0], "optB88-vdW": [1.7, 3.9, 5.5], "RPBE": [2.9, 5.0, 6.4], "range": [3.3, 2.8, 2.4], "range_without_RPBE": [2.4, 2.0, 1.7]}}, "from_the_gas": {"about": "Of an ideal gas that is trapped at every collision, and then either leaves or takes this step, on 15 sites a nm².", "collisions_per_site_and_s_at_10_Pa": [19000.0, 17000.0, 16000.0], "log10_chance_per_collision": {"rev-vdW-DF2": [-10.4, -8.9, -7.7], "r²SCAN+rVV10": [-8.3, -7.1, -6.2], "optB88-vdW": [-10.7, -9.1, -7.9], "RPBE": [-16.4, -13.8, -11.9], "range": [8.1, 6.7, 5.7], "range_without_RPBE": [2.4, 2.0, 1.7]}}}, "in_rev-vdW-DF2": {"apart": {"H2O*": "no bond to the slab", "H*": "H to 3 Cu", "OH*": "O to 3 Cu"}, "along_the_path": {"before": {"eV_against_the_top_on_the_structures_mesh": -1.25, "parting_O1–H2_Å": 0.98, "bonded": "no bond to the slab"}, "top": {"eV_against_the_top_on_the_structures_mesh": 0.0, "parting_O1–H2_Å": 1.41, "bonded": "O to 2 Cu; H to 1 Cu"}, "after": {"eV_against_the_top_on_the_structures_mesh": -1.07, "parting_O1–H2_Å": 2.87, "bonded": "O to 3 Cu; H to 3 Cu"}}, "at_the_top": {"bonds_to_the_slab_Å": {"O1–Cu(s)": [2.14, 2.23], "H2–Cu(s)": [1.85]}, "own_bonds_Å": {"O1–H3": 0.98}, "bader_charge_e": -0.44, "bader_charges_e": {"O1": -1.08, "H2": 0.1, "H3": 0.55}, "work_function_eV": {"clean": 5.02, "with_it": 4.61}, "d_band_centre_of_the_bonded_atoms_when_clean_eV": -2.44, "largest_move_of_a_slab_atom_Å": 0.14, "wavenumbers_cm-1": "1254i 49 137 254 309 552 567 1018 3544", "structure_Å": "O1 0.00 0.00 1.62; H2 -0.13 1.31 1.11; H3 0.17 -0.03 2.59; Cu(s) 1.29 0.79 -0.01; Cu(s) -0.11 -1.48 0.08; Cu(s) -1.50 0.81 -0.03"}}, "notes": ["No barrier was sought between the gas and its adsorbed state."], "run_times": ["a search for a fragment's poses with the learned potential PET-MAD (67 atoms): 87 s on 16 vCPUs (AMD EPYC).", "a search for a step's saddles with the learned potential PET-MAD (67 atoms): 679 s on 16 vCPUs (AMD EPYC).", "rev-vdW-DF2 search for a saddle and its ends in our DFT code, with the learned potential PET-MAD choosing the steps, 2 runs (67 atoms): 422 to 669 s each on 16 vCPUs (AMD EPYC, Intel Xeon).", "rev-vdW-DF2 relaxation of a slab in our DFT code (64 atoms): 33 s on 16 vCPUs (AMD EPYC).", "rev-vdW-DF2 single point on a slab in our DFT code, with a search for lower electronic states, 3 runs (64 to 67 atoms): 61 to 339 s each on 16 vCPUs (AMD EPYC, Intel Xeon).", "r²SCAN+rVV10 single point on a slab in our DFT code, with a search for lower electronic states, 2 runs (64 to 67 atoms): 156 to 184 s each on 16 vCPUs (AMD EPYC, Intel Xeon).", "optB88-vdW single point on a slab in our DFT code, with a search for lower electronic states, 2 runs (64 to 67 atoms): 51 to 119 s each on 16 vCPUs (AMD EPYC, Intel Xeon).", "RPBE single point on a slab in our DFT code, with a search for lower electronic states, 2 runs (64 to 67 atoms): 42 to 47 s each on 16 vCPUs (AMD EPYC).", "searches for saddles and their ends with a learned potential, and not DFT (67 atoms): 18 s on one shared H100.", "rev-vdW-DF2 force constants of an adsorbate by finite differences in our DFT code (67 atoms): 765 s on 16 vCPUs (Intel Xeon)."]}